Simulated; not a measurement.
{"formula": "BaFeIrAs2", "space_group": "I-4m2", "property": "magnetic ground state among collinear orders", "method": {"name": "r²SCAN", "program": "dft", "known_error": "On metals of V to Ni other than oxides and halides in our tests, it told rightly whether a magnet has a net moment or is an antiferromagnet in 82 of 96, made strong magnets' net moments 14% too large on average, and gave moments to 13 of 22 that have no magnetic order. Its competing phases and elements may have used any of our builds. Put on one zero, their energies agreed within 0.13 meV per atom in nine of ten, but about one magnetic run in fifty ended in another state."}, "notes": ["The moments are spins alone, and a site's is that within a sphere whose radius is about 0.4 of its atom's shortest bond.", "The values with spin–orbit coupling rest on a further run, with no atom moved and the spins started along c. All the others leave it out.", "r²SCAN puts the magnetic metals Cr, Fe and Co too low in energy beside many of their compounds, so one that has been made can seem unstable, most of all where that element is among its competing phases.", "Plain r²SCAN's moments in the antiferromagnetic metals that we tested were about right where the measured ones are large, but 1 to 2 μB too high where those are about 2 μB or less. Plain r²SCAN also gives moments, small or large, to many metals that have no magnetic order."], "caution": "Some of these results are doubtful; see the notes after them.", "values": {"magnetic_order": "antiferromagnetic", "kind_of_order_is_decided_in_this_method": true, "net_moment_μB_per_formula_unit": 0.0, "site_moments_μB": {"Fe": [2.87, -2.87]}, "with_spin_orbit": {"sizes_of_spin_moments_μB": {"Fe": 2.86}}, "without_it_on_the_same_k_points": {"sizes_of_spin_moments_μB": {"Fe": 2.87}}, "list_of_orders": [{"order": "the ground state's order (spins opposed in all of the Fe–Fe pairs at 4.03 Å and half at 7.16 Å)", "energy_meV_per_magnetic_atom": -234}, {"order": "spins opposed in half of the Fe–Fe pairs at 4.03 Å and half at 7.16 Å", "energy_meV_per_magnetic_atom": -174}, {"order": "parallel spins", "energy_meV_per_magnetic_atom": 0}, {"order": "spins opposed in none of the Fe–Fe pairs at 4.03 Å and all at 7.16 Å", "energy_meV_per_magnetic_atom": 13.0}]}, "structure": {"cell": {"a": 4.046, "c": 13.026}, "sites": [["Ba", "2a", 0, 0, 0], ["Fe", "2c", 0, 0.5, 0.25], ["Ir", "2d", 0, 0.5, 0.75], ["As", "4e", 0, 0, 0.3557]], "relaxed_in": "r²SCAN", "starting_structure": "a calculated one, made by putting other elements into a structure from the Materials Project or the Crystallography Open Database and relaxing it with the learned potential PET-OMat"}, "ground_state": {"method": "r²SCAN", "program": "dft", "energy_above_hull_meV_per_atom": 62}, "notes_on_the_results": {"notes": ["By their coarse meshes of k-points, the list's energies can be several meV off.", "Spins are opposed in all of the Fe–Fe pairs at 4.05 Å and in none at 5.72 Å. The spins form alternating (110) layers, 2.9 Å apart.", "This is the lowest state found from five collinear starts. The list's distances and energies, per Fe, are from rougher runs with fewer k-points, on the structure relaxed from parallel spins. With the two compared states relaxed and with the full k-points, this state lies 230 meV per Fe below parallel spins. The list leaves out the state without moments, which lies at +333."]}}